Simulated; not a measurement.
{"formula": "Nd2CoMnO6", "space_group": "P2_1/c", "property": "phonon spectrum", "method": {"name": "harmonic phonons by finite displacements in r²SCAN+U", "program": "Our DFT code for the forces and phonopy 4.13 for the interpolation, with our own scripts for the force constants and sums", "known_error": "In our tests of r²SCAN on magnetic insulators, mostly with a U, the highest optical frequency at Γ, without any longitudinal shift, was typically 1% from the measured one and at worst 35% (17 crystals), and the entropy, which lacks the spins' part, up to 22% too low (4)."}, "notes": ["The force constants are from frozen waves at 8 distinct wavevectors, on a superlattice that is at least 10 Å across.", "The LO–TO splitting is from Born charges and ε∞ found by perturbation theory in our DFT code with PBEsol+U, on the crystal as relaxed in PBEsol+U, with a U of 3.32 eV on Co and 3.9 eV on Mn, so the longitudinal modes and the highest frequency are less sure than the rest.", "The optical frequencies at Γ are without the shift of the longitudinal modes.", "The sums over the modes are given whether or not the crystal survives to each temperature, and leave out anharmonicity, thermal expansion and the spins' part.", "The sums also lack the part of the 4f electrons that are held in the core.", "An instability between the calculated wavevectors could be missed, as could a weak one to a uniform strain.", "The Debye temperature is that of a Debye spectrum with the same mean frequency, and can lie far from the usual one, which rests on the sound waves.", "The dispersion's lines are in the reciprocal axes of the conventional cell, and run from Γ up to the wave that doubles the primitive cell. A point with * is interpolated, which is least sure for the lowest branches, and can make a real mode imaginary. At ζ = 0 the longitudinal modes have their shift for that direction.", "Wavevectors q are in the reciprocal axes of the conventional cell.", "Our tests of these vibrations against measurement had no crystal with a partly filled 4f shell in the core.", "The remaining notes are on the crystal's structure and ground state.", "Nd is calculated as trivalent, with its 4f electrons held in the core, so their moment and levels are left out. Its PAW file is pslibrary's, regenerated with an added f projector that was set by agreement with VASP.", "In our tests on oxides, the gap in r²SCAN with a U missed measured ones by 0.5 eV on average, and was about as often too wide as too narrow.", "r²SCAN+U can choose the wrong magnetic order, or give one to a crystal that really has none."], "values": {"has_imaginary_modes": false, "highest_frequency_cm-1": 656, "optical_frequencies_at_gamma_cm-1": [91, 99, 105, 126, 131, 143, 146, 157, 168, 175, 176, 177, 183, 188, 209, 210, 230, 242, 263, 267, 274, 274, 277, 278, 283, 313, 315, 320, 334, 344, 353, 369, 385, 398, 401, 411, 422, 438, 439, 450, 456, 456, 464, 476, 486, 489, 493, 514, 528, 537, 548, 559, 560, 575, 587, 613, 624], "highest_longitudinal_frequency_at_gamma_cm-1": 629, "frequencies_at_zone_boundary_cm-1": {"q = (0, 0, 1/2)": [68, 68, 72, 72, 115, 115, 121, 121, 140, 140, 145, 145, 175, 175, 179, 179, 216, 216, 227, 227, 249, 249, 266, 266, 277, 277, 287, 287, 310, 310, 338, 338, 346, 346, 374, 374, 400, 400, 425, 425, 448, 448, 454, 454, 474, 474, 483, 483, 496, 496, 525, 525, 533, 533, 554, 554, 625, 625, 634, 634], "q = (1/2, 1/2, 1/2)": [70, 70, 88, 88, 107, 107, 118, 118, 121, 121, 148, 148, 175, 175, 191, 191, 212, 212, 234, 234, 261, 261, 266, 266, 271, 271, 287, 287, 309, 309, 337, 337, 365, 365, 381, 381, 395, 395, 412, 412, 435, 435, 449, 449, 475, 475, 490, 490, 516, 516, 542, 542, 555, 555, 572, 572, 583, 583, 616, 616], "q = (1/2, 1/2, 0)": [79, 79, 83, 83, 99, 99, 111, 111, 131, 131, 134, 134, 195, 195, 201, 201, 234, 234, 238, 238, 241, 241, 248, 248, 271, 271, 277, 277, 307, 307, 349, 349, 361, 361, 382, 382, 390, 390, 422, 422, 433, 433, 445, 445, 479, 479, 490, 490, 515, 515, 525, 525, 550, 550, 560, 560, 614, 614, 623, 623], "q = (0, 1/2, 1/2)": [82, 82, 85, 85, 100, 100, 108, 108, 130, 130, 136, 136, 206, 206, 212, 212, 223, 223, 227, 227, 238, 238, 254, 254, 265, 265, 283, 283, 314, 314, 324, 324, 360, 360, 384, 384, 410, 410, 422, 422, 441, 441, 443, 443, 474, 474, 488, 488, 500, 500, 514, 514, 533, 533, 538, 538, 629, 629, 654, 654], "q = (0, 1/2, 0)": [84, 84, 88, 88, 107, 107, 118, 118, 127, 127, 134, 134, 176, 176, 216, 216, 220, 220, 225, 225, 245, 245, 258, 258, 270, 270, 289, 289, 313, 313, 322, 322, 361, 361, 381, 381, 409, 409, 428, 428, 436, 436, 445, 445, 477, 477, 483, 483, 501, 501, 521, 521, 536, 536, 561, 561, 621, 621, 636, 636], "q = (1/2, 0, 1/2)": [85, 85, 90, 90, 97, 97, 119, 119, 131, 131, 141, 141, 182, 182, 209, 209, 219, 219, 224, 224, 242, 242, 256, 256, 268, 268, 283, 283, 307, 307, 339, 339, 344, 344, 381, 381, 405, 405, 424, 424, 427, 427, 444, 444, 472, 472, 486, 486, 514, 514, 521, 521, 538, 538, 561, 561, 627, 627, 637, 637], "q = (1/2, 0, 0)": [86, 87, 97, 99, 100, 101, 113, 118, 124, 126, 126, 135, 205, 209, 209, 214, 214, 223, 225, 229, 234, 238, 243, 258, 260, 262, 278, 280, 308, 310, 326, 336, 351, 363, 369, 380, 393, 401, 424, 431, 434, 436, 438, 441, 462, 479, 485, 496, 509, 512, 518, 528, 535, 535, 536, 541, 633, 635, 649, 656]}, "dispersion_cm-1": {"(ζ, 0, 0)": {"ζ = 0": [0, 0, 0, 91, 99, 105, 126, 131, 143, 146, 157, 168, 175, 177, 182, 188, 200, 209, 210, 230, 242, 263, 267, 274, 277, 278, 280, 310, 313, 315, 320, 334, 344, 354, 369, 385, 401, 401, 411, 422, 439, 450, 456, 457, 462, 476, 486, 489, 491, 493, 514, 529, 537, 548, 560, 575, 587, 613, 623, 624], "ζ = 1/4*": [47, 61, 89, 94, 99, 103, 115, 126, 132, 140, 143, 149, 185, 191, 195, 197, 199, 220, 220, 224, 245, 250, 255, 259, 271, 273, 282, 297, 306, 319, 321, 338, 345, 360, 376, 377, 391, 402, 418, 422, 438, 444, 444, 448, 461, 479, 492, 497, 503, 506, 509, 526, 530, 538, 550, 550, 624, 629, 633, 640], "ζ = 1/2": [86, 87, 97, 99, 100, 101, 113, 118, 124, 126, 126, 135, 205, 209, 209, 214, 214, 223, 225, 229, 234, 238, 243, 258, 260, 262, 278, 280, 308, 310, 326, 336, 351, 363, 369, 380, 393, 401, 424, 431, 434, 436, 438, 441, 462, 479, 485, 496, 509, 512, 518, 528, 535, 535, 536, 541, 633, 635, 649, 656]}, "(0, ζ, 0)": {"ζ = 0": [0, 0, 0, 91, 99, 105, 127, 131, 143, 146, 157, 168, 175, 176, 177, 183, 196, 209, 215, 230, 242, 267, 268, 274, 274, 278, 283, 309, 315, 320, 322, 335, 344, 353, 369, 386, 398, 401, 422, 436, 437, 439, 450, 457, 464, 472, 476, 486, 489, 498, 514, 529, 546, 559, 560, 575, 587, 613, 614, 624], "ζ = 1/4*": [49, 52, 64, 93, 108, 109, 123, 124, 136, 141, 141, 145, 175, 182, 192, 195, 207, 207, 228, 232, 244, 259, 259, 266, 267, 283, 284, 298, 314, 315, 319, 336, 348, 361, 377, 379, 391, 416, 424, 432, 436, 442, 444, 453, 471, 475, 479, 481, 496, 505, 506, 529, 540, 548, 559, 569, 610, 617, 619, 634], "ζ = 1/2": [84, 84, 88, 88, 107, 107, 118, 118, 127, 127, 134, 134, 176, 176, 216, 216, 220, 220, 225, 225, 245, 245, 258, 258, 270, 270, 289, 289, 313, 313, 322, 322, 361, 361, 381, 381, 409, 409, 428, 428, 436, 436, 445, 445, 477, 477, 483, 483, 501, 501, 521, 521, 536, 536, 561, 561, 621, 621, 636, 636]}, "(0, 0, ζ)": {"ζ = 0": [0, 0, 0, 91, 99, 105, 126, 131, 143, 146, 157, 168, 176, 177, 177, 188, 201, 209, 210, 230, 242, 263, 269, 274, 274, 277, 278, 313, 315, 316, 320, 334, 345, 355, 369, 385, 400, 401, 411, 436, 439, 450, 456, 457, 458, 472, 476, 486, 489, 493, 514, 529, 537, 548, 559, 575, 587, 613, 624, 629], "ζ = 1/4*": [36, 39, 68, 89, 93, 106, 125, 131, 140, 142, 153, 158, 175, 177, 178, 183, 206, 215, 218, 230, 242, 261, 264, 272, 274, 276, 279, 304, 308, 319, 326, 339, 344, 351, 373, 379, 397, 403, 416, 432, 445, 449, 452, 456, 469, 474, 476, 488, 490, 502, 509, 530, 536, 543, 557, 557, 614, 619, 625, 634], "ζ = 1/2": [68, 68, 72, 72, 115, 115, 121, 121, 140, 140, 145, 145, 175, 175, 179, 179, 216, 216, 227, 227, 249, 249, 266, 266, 277, 277, 287, 287, 310, 310, 338, 338, 346, 346, 374, 374, 400, 400, 425, 425, 448, 448, 454, 454, 474, 474, 483, 483, 496, 496, 525, 525, 533, 533, 554, 554, 625, 625, 634, 634]}}, "density_of_states": {"bin_width_cm-1": 40, "percent_of_modes": [0, 3, 10, 8, 5, 9, 10, 6, 6, 6, 8, 7, 8, 8, 1, 6, 1]}, "mean_frequency_cm-1": 332, "mean_frequency_by_element_cm-1": {"Nd": 136, "Co": 232, "Mn": 346, "O": 412}, "debye_temperature_of_the_mean_frequency_K": 637, "widest_gap_cm-1": 8, "branch_groups": [{"branches": 56, "range_cm-1": [0, 575], "kinetic_energy_percent": {"O": 58, "Nd": 21, "Co": 11, "Mn": 10}}, {"branches": 4, "range_cm-1": [583, 656], "kinetic_energy_percent": {"O": 92}}], "zero_point_energy_meV_per_atom": 61.8, "vibrational_free_energy_meV_per_atom": {"50 K": 62, "100 K": 60, "200 K": 51, "298 K": 34, "600 K": -55, "1000 K": -228}, "vibrational_entropy_J_per_K_mol_atoms": {"50 K": 1.2, "100 K": 4.7, "200 K": 12.9, "298 K": 20.0, "600 K": 35.3, "1000 K": 47.6}, "isochoric_heat_capacity_J_per_K_mol_atoms": {"50 K": 2.8, "100 K": 7.9, "200 K": 15.8, "298 K": 19.7, "600 K": 23.4, "1000 K": 24.4}, "isochoric_specific_heat_at_298_K_J_per_g_K": 0.396, "mean_on_site_force_constant_N_per_m": {"Nd": 199, "Co": 208, "Mn": 450, "O": 177}, "rms_displacement_along_one_axis_at_298_K_Å": {"Nd": 0.068, "Co": 0.063, "Mn": 0.055, "O": 0.078}, "rms_displacement_along_one_axis_at_0_K_Å": {"Nd": 0.032, "Co": 0.037, "Mn": 0.034, "O": 0.055}, "rms_displacement_by_axis_at_298_K_Å": {"Nd": {"a": 0.069, "b": 0.07, "c": 0.068}, "Co": {"a": 0.062, "b": 0.064, "c": 0.064}, "Mn": {"a": 0.054, "b": 0.056, "c": 0.054}, "O": {"a": 0.076, "b": 0.079, "c": 0.077}}}, "structure": {"cell": {"a": 5.423, "b": 5.555, "c": 9.41, "beta": 125.07}, "sites": [["Nd", "4e", 0.2616, 0.0514, 0.7498], ["Co", "2a", 0, 0, 0], ["Mn", "2d", 0.5, 0, 0.5], ["O", "4e", 0.1773, 0.0195, 0.2594], ["O", "4e", 0.2617, 0.7007, 0.0423], ["O", "4e", 0.3471, 0.2198, 0.0451]], "relaxed_in": "r²SCAN+U (U = 2.3 eV on Co and 1.7 eV on Mn)", "starting_structure": "a calculated one from the Materials Project"}, "ground_state": {"method": "r²SCAN+U", "program": "our DFT code", "energy_above_hull_meV_per_atom": 0, "magnetic_order_without_4f_moments": "ferromagnetic"}, "notes_on_the_results": {"notes": ["The zone's boundary is listed only where a wave doubles the cell. The softest mode there has 70% of its kinetic energy on Nd and 14% on O, and moves the atoms mostly along a. Nd moves furthest.", "The forces are those of its calculated ferromagnetic order at 0 K."]}, "run_times": {"this_property": ["Our DFT code, r²SCAN+U single point, 145 runs (spin-polarised): from 24 s (20 atoms, 128 k-points) to 5.7 min (40 atoms, 64 k-points) on 16 vCPUs, summing to 4.3 h.", "Our DFT code, PBEsol+U single point, 4 runs (20 atoms, spin-polarised): from 12 s (24 k-points, light settings) to 2.7 min (36 k-points) on 4 vCPUs (AMD EPYC), summing to 3.5 min.", "Our DFT code, PBEsol+U single point (20 atoms, 200 k-points, spin-polarised): 32 s on 16 vCPUs (AMD EPYC).", "Our DFT code, PBEsol+U search for the lowest filling of the orbitals, 2 runs (20 atoms, 12 k-points, spin-polarised, light settings): 12 s to 2.6 min each on 4 vCPUs.", "Our DFT code, PBEsol+U relaxation (20 atoms, 36 k-points, spin-polarised, 7 steps): 62 s on 16 vCPUs (AMD EPYC).", "Our DFT code, PBEsol+U single point with band energies, 4 runs (20 atoms, 200 k-points, spin-polarised): from 30 s (bands at 9 k-points) to 41 s (bands at 30 k-points) on 16 vCPUs, summing to 2.4 min.", "Our DFT code, PBEsol+U DFPT permittivity and Born charges with their ground state (20 atoms, 96 k-points, 800-point k-mesh for the field's response in a reduced basis, spin-polarised): 7.7 min on 32 vCPUs (AMD EPYC).", "phonopy, phonon spectrum and thermal properties from given force constants (20 atoms): 5 s on 4 vCPUs (AMD EPYC).", "phonopy, phonon density of states from given force constants (20 atoms): 3 s on 4 vCPUs (AMD EPYC).", "phonopy, phonon dispersion from given force constants (20 atoms): 2 s on 4 vCPUs (AMD EPYC).", "Together these used 75 vCPU-hours."]}}